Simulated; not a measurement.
{"material": "amorphous SiO₂/largely crystalline HfO₂ with an oxide layer of Ho, at 3.6×10¹⁴ cations/cm²", "family": "thinner and thicker dipole layers between amorphous silica and largely crystalline hafnia", "design": {"dopant": "Ho", "codopant": null, "share": 50, "cations": 4}, "added_cations_1e14_per_cm2": {"Ho": 3.63}, "method": "Learned potentials made this structure. NEP89 quenched the two films, and PET-MAD relaxed them, and then, with every mass set to 25 u, melted the middle of the stack at 5000 K, held it at 3200 K for 4.5 ps, cooled it to 1400 K in 9 ps and then to 100 K, and relaxed it. r²SCAN in our DFT code at 500 eV (PAW, Γ point, dipole correction) then relaxed it for up to 12 steps, towards 0.12 eV/Å. Atoms tagged 0 stayed where the potentials put them, and those tagged 2 moved as one body. The undoped stacks' and crystalline oxides' values were calculated beforehand in our DFT code, with the same PAW files. A threshold shift is the vacuum step of a blank, which is the same stack with a layer of HfO₂, less this stack's. The learned potential is poor for open 4f shells, so it melted Y in place of Ho, and only the DFT relaxation tells the two apart. There Ho is trivalent, with its 4f electrons held in the core, so their levels are left out of the gap. The blank's layer has as many cations as this one. What HSE06 adds to the blank is taken from a blank with eight. No cell was tested for whether bonds still join the silica to the hafnia.", "check_against_measurements": "At this dose the method failed its check. With La, Al and Y, mean shifts from the blank were 0.165 V off, where predicting no shift gives 0.166, though the three came out in the measured order. From the stack with no layer, which wasn't the check's zero, they were 0.05 V off. The measured values were interpolated or scaled from other doses, and the other elements and quantities are unchecked at this one. No measured shift was compared for Ho.", "limits": "There is no silicon channel, gate metal or fixed charge, and the layer was put at the interface by hand. The potentials have no explicit long-range electrostatics. PET-MAD's energies favour large dipoles more than r²SCAN's do, so it probably exaggerates differences between layers. The slab's free faces can set its gap. The melt's height is fixed by an assumed volume for each oxide, which the added thickness mostly repeats.", "note": "This is one small glass. Its step scatters from glass to glass by 0.6 to 1.2 V, depending on the layer, so only the mean of many is a prediction. A state's shares are as our DFT code divides it among the atoms, and another division would give other shares.", "caution": "Some of these results are doubtful; see the notes after them.", "zero_of_the_shifts": "The blank only adds HfO₂ to HfO₂, which should shift nothing, yet its vacuum step lies 0.21 ± 0.05 V from that of the stack with no layer, for an unknown cause. So the zero of these shifts is unsure by about that much, and those from the blank were mostly more negative than the measured ones. This layer's mean shift is negative from the blank and positive from the stack with no layer, so the calculation doesn't show which way it moves a threshold.", "threshold_shift_of_all_cells_V": {"mean": -0.063, "standard_error": 0.062, "cells": 128, "mean_from_the_stack_with_no_layer": 0.15}, "r2SCAN": {"vacuum_step_hafnia_less_silica_eV": -0.07, "slab_gap_eV": 4.005, "highest_filled_state_shares": {"O": 0.94, "Si": 0.0, "Hf": 0.04, "Ho": 0.02}, "lowest_empty_state_shares": {"O": 0.68, "Si": 0.21, "Hf": 0.03, "Ho": 0.08}, "threshold_shift_V": -1.542, "largest_force_left_eV_per_angstrom": 0.099, "dopants": {"Ho": {"effective_coordination_number": 5.41, "oxygen_bond_angstrom": 2.264, "share_of_its_oxygens_on_Si": 0.39, "share_of_its_oxygens_on_Hf": 0.61}}, "Si_O_Si_bridges": 46, "oxygens_on_one_Si": 4, "O_O_bonds": 0}, "structure_from_the_learned_potentials": {"cell_angstrom": [10.5, 10.5, 28.0], "elements": "O O O O O O Si O O O O Si O Si O O O O O O Si Si O O O Si O O Si Si O O Si O O O Si Si O O O Si O Si O Si O O O O O Si Si Si O O Si Si O Si O Si O Si O O O Si O O O Si O Hf Hf O O Hf O Hf Hf O O Hf O O Hf O O O O O Hf Hf Hf O O O O O O Hf O Hf O O O Hf O Hf O Hf Hf Hf O O Hf O O O O O O Hf O O O O O O O O Hf O O O Hf Hf O O Hf Hf O O O Ho O O Ho Ho O Ho O O", "tags": "0111001010010010101010111001010000101100101101000110011100100100110111011222112211222222211111112221222212221112211111212111122211211221212221111111111111", "positions_angstrom": [[5.513, 0.102, 5.687], [9.252, 1.026, 10.028], [0.148, 6.256, 12.486], [6.225, 7.136, 10.537], [1.048, 9.253, 6.45], [4.401, 6.578, 8.575], [4.344, 3.486, 9.807], [0.268, 1.223, 5.646], [7.121, 2.321, 11.554], [9.171, 1.807, 7.632], [7.974, 6.078, 5.518], [5.562, 2.225, 12.21], [6.774, 4.021, 6.496], [9.333, 6.546, 8.259], [8.155, 0.103, 12.238], [2.059, 8.61, 8.764], [9.341, 9.835, 14.379], [5.366, 3.629, 8.577], [9.441, 6.69, 9.954], [2.837, 3.448, 9.137], [5.131, 7.687, 9.509], [8.251, 4.642, 6.296], [4.343, 4.8, 10.781], [5.766, 8.558, 12.845], [4.937, 3.55, 12.991], [6.03, 10.327, 8.701], [4.247, 4.987, 6.533], [6.632, 0.223, 10.129], [10.263, 1.562, 8.784], [2.477, 8.604, 10.302], [8.074, 7.434, 7.705], [4.642, 2.486, 6.278], [9.298, 1.867, 6.012], [9.106, 3.44, 5.574], [0.186, 0.55, 12.604], [2.879, 0.58, 6.186], [7.844, 0.991, 10.901], [1.621, 5.914, 11.76], [4.71, 0.629, 8.16], [7.489, 8.835, 5.591], [5.571, 1.048, 13.31], [4.408, 0.924, 6.57], [1.885, 7.247, 10.93], [1.746, 0.668, 12.093], [7.22, 0.104, 7.647], [4.414, 4.97, 12.398], [5.75, 8.758, 8.464], [9.016, 5.047, 7.685], [2.831, 7.26, 6.63], [1.856, 2.055, 11.256], [9.878, 8.632, 11.851], [1.318, 0.357, 6.566], [1.547, 7.996, 7.357], [1.602, 3.236, 10.17], [2.868, 5.577, 12.781], [1.318, 4.624, 10.903], [7.268, 7.373, 6.271], [4.265, 6.544, 6.953], [5.534, 6.016, 12.834], [5.257, 3.793, 6.965], [1.049, 0.831, 8.103], [6.371, 7.26, 12.177], [5.643, 7.14, 6.311], [7.098, 10.354, 6.035], [4.668, 2.226, 10.803], [4.072, 8.516, 10.421], [0.276, 7.023, 7.639], [9.513, 9.911, 12.774], [8.003, 6.904, 12.308], [0.278, 2.969, 9.333], [8.124, 0.929, 5.374], [9.431, 7.085, 11.565], [2.208, 9.958, 18.919], [0.506, 1.872, 22.196], [0.506, 7.127, 22.194], [5.759, 3.025, 22.617], [7.117, 2.082, 16.697], [5.736, 3.493, 17.427], [9.26, 8.276, 22.619], [9.257, 9.712, 21.09], [0.612, 0.924, 18.501], [5.73, 2.009, 18.819], [2.251, 8.274, 22.62], [7.506, 7.128, 22.199], [7.506, 0.622, 20.609], [4.005, 0.622, 20.607], [2.256, 4.461, 21.097], [5.757, 8.276, 22.626], [9.257, 5.834, 22.567], [5.877, 4.715, 19.026], [4.057, 2.398, 16.907], [2.115, 4.706, 18.824], [6.024, 8.678, 17.21], [2.312, 8.718, 17.035], [7.477, 0.912, 18.479], [9.268, 4.706, 18.978], [7.51, 3.349, 20.802], [4.006, 5.874, 20.612], [0.509, 5.865, 20.614], [9.324, 9.99, 18.989], [0.508, 3.339, 20.805], [4.006, 7.124, 22.198], [5.753, 0.584, 22.564], [2.255, 9.709, 21.089], [2.294, 2.022, 18.759], [0.506, 8.589, 20.796], [2.259, 5.832, 22.568], [5.758, 4.465, 21.093], [4.21, 4.906, 17.12], [3.909, 0.883, 18.385], [7.69, 7.521, 16.922], [5.756, 9.713, 21.095], [9.26, 4.463, 21.096], [7.617, 6.023, 18.487], [5.921, 7.201, 18.741], [0.007, 4.932, 16.73], [2.431, 3.602, 17.106], [5.767, 9.983, 18.759], [2.254, 3.021, 22.625], [9.222, 2.158, 15.156], [4.007, 3.347, 20.808], [5.836, 9.667, 15.453], [9.243, 1.995, 18.379], [4.092, 6.298, 18.514], [3.438, 10.358, 16.682], [9.255, 0.582, 22.562], [4.007, 8.596, 20.809], [0.506, 0.615, 20.611], [7.51, 4.6, 16.968], [0.461, 10.109, 16.867], [7.505, 5.875, 20.614], [2.196, 4.52, 15.382], [9.339, 8.703, 17.396], [9.257, 3.024, 22.622], [5.754, 5.834, 22.567], [4.198, 7.814, 17.058], [7.507, 1.878, 22.192], [0.439, 6.023, 18.453], [7.506, 8.596, 20.808], [2.255, 0.58, 22.561], [4.005, 1.874, 22.193], [9.196, 3.332, 16.841], [0.417, 7.5, 16.758], [0.786, 2.287, 16.778], [2.227, 7.205, 18.496], [4.237, 9.616, 14.105], [7.83, 10.094, 16.95], [9.324, 7.273, 18.823], [7.376, 0.668, 14.924], [0.516, 0.923, 15.056], [2.513, 0.592, 13.499], [1.191, 6.268, 15.025], [2.404, 8.183, 15.021], [2.029, 9.923, 11.099]]}, "structure_after_r2SCAN": {"cell_angstrom": [10.5, 10.5, 28.0], "elements": "O O O O O O Si O O O O Si O Si O O O O O O Si Si O O O Si O O Si Si O O Si O O O Si Si O O O Si O Si O Si O O O O O Si Si Si O O Si Si O Si O Si O Si O O O Si O O O Si O Hf Hf O O Hf O Hf Hf O O Hf O O Hf O O O O O Hf Hf Hf O O O O O O Hf O Hf O O O Hf O Hf O Hf Hf Hf O O Hf O O O O O O Hf O O O O O O O O Hf O O O Hf Hf O O Hf Hf O O O Ho O O Ho Ho O Ho O O", "tags": "0111001010010010101010111001010000101100101101000110011100100100110111011222112211222222211111112221222212221112211111212111122211211221212221111111111111", "positions_angstrom": [[5.513, 0.102, 5.687], [9.269, 0.997, 9.989], [0.161, 6.277, 12.37], [6.272, 7.058, 10.472], [1.048, 9.253, 6.45], [4.401, 6.578, 8.575], [4.338, 3.484, 9.8], [0.268, 1.223, 5.646], [7.171, 2.384, 11.433], [9.171, 1.807, 7.632], [7.974, 6.078, 5.518], [5.633, 2.281, 12.145], [6.774, 4.021, 6.496], [9.333, 6.546, 8.259], [8.308, 0.209, 12.233], [2.059, 8.61, 8.764], [9.685, 9.766, 14.173], [5.366, 3.629, 8.577], [9.423, 6.643, 9.912], [2.837, 3.448, 9.137], [5.167, 7.665, 9.499], [8.251, 4.642, 6.296], [4.362, 4.812, 10.739], [5.907, 8.639, 12.653], [5.0, 3.598, 12.917], [6.03, 10.327, 8.701], [4.247, 4.987, 6.533], [6.666, 0.2, 10.129], [10.263, 1.562, 8.784], [2.567, 8.766, 10.259], [8.074, 7.434, 7.705], [4.642, 2.486, 6.278], [9.298, 1.867, 6.012], [9.106, 3.44, 5.574], [0.386, 0.506, 12.328], [2.879, 0.58, 6.186], [7.872, 1.014, 10.868], [1.619, 6.082, 11.59], [4.71, 0.629, 8.16], [7.489, 8.835, 5.591], [5.752, 1.112, 13.223], [4.408, 0.924, 6.57], [1.877, 7.57, 11.087], [1.928, 0.854, 11.896], [7.22, 0.104, 7.647], [4.412, 5.004, 12.354], [5.75, 8.758, 8.464], [9.016, 5.047, 7.685], [2.831, 7.26, 6.63], [1.851, 2.385, 11.338], [9.834, 8.642, 11.606], [1.318, 0.357, 6.566], [1.547, 7.996, 7.357], [1.565, 3.412, 10.113], [2.823, 5.602, 12.602], [1.33, 4.946, 10.524], [7.268, 7.373, 6.271], [4.265, 6.544, 6.953], [5.479, 6.099, 12.794], [5.257, 3.793, 6.965], [1.049, 0.831, 8.103], [6.412, 7.26, 12.111], [5.643, 7.14, 6.311], [7.098, 10.354, 6.035], [4.678, 2.22, 10.779], [4.134, 8.51, 10.411], [0.276, 7.023, 7.639], [9.7, 9.918, 12.579], [8.024, 6.855, 12.272], [0.253, 2.985, 9.327], [8.124, 0.929, 5.374], [9.418, 7.067, 11.503], [2.776, 9.899, 18.466], [1.062, 1.799, 21.74], [1.062, 7.054, 21.738], [6.315, 2.952, 22.161], [7.645, 2.033, 16.311], [6.277, 3.439, 17.006], [9.816, 8.204, 22.162], [9.813, 9.639, 20.634], [1.138, 0.897, 18.084], [6.256, 1.962, 18.41], [2.807, 8.202, 22.164], [8.062, 7.056, 21.743], [8.062, 0.55, 20.153], [4.561, 0.55, 20.151], [2.812, 4.388, 20.641], [6.312, 8.203, 22.17], [9.812, 5.762, 22.111], [6.428, 4.67, 18.58], [4.629, 2.312, 16.448], [2.638, 4.627, 18.361], [6.574, 8.609, 16.793], [2.804, 8.644, 16.665], [8.006, 0.868, 18.071], [9.821, 4.628, 18.506], [8.066, 3.276, 20.346], [4.562, 5.801, 20.156], [1.065, 5.793, 20.158], [9.866, 9.935, 18.551], [1.064, 3.267, 20.349], [4.562, 7.052, 21.742], [6.309, 0.512, 22.108], [2.811, 9.637, 20.633], [2.858, 1.952, 18.302], [1.062, 8.517, 20.34], [2.815, 5.76, 22.112], [6.314, 4.392, 20.637], [4.76, 4.841, 16.693], [4.46, 0.81, 17.933], [8.233, 7.454, 16.468], [6.312, 9.64, 20.639], [9.816, 4.39, 20.64], [8.158, 5.968, 18.033], [6.47, 7.146, 18.306], [0.463, 4.957, 16.243], [3.015, 3.526, 16.677], [6.28, 9.93, 18.322], [2.81, 2.949, 22.169], [9.693, 2.153, 14.752], [4.562, 3.275, 20.352], [6.293, 9.654, 15.118], [9.775, 1.935, 17.95], [4.643, 6.243, 18.076], [3.889, 10.32, 16.179], [9.811, 0.509, 22.106], [4.563, 8.524, 20.353], [1.062, 0.543, 20.155], [8.03, 4.554, 16.518], [0.965, 10.068, 16.479], [8.061, 5.802, 20.158], [2.747, 4.529, 15.017], [9.853, 8.656, 16.974], [9.812, 2.951, 22.166], [6.31, 5.761, 22.111], [4.713, 7.783, 16.651], [8.062, 1.806, 21.736], [0.969, 5.964, 18.022], [8.061, 8.524, 20.352], [2.811, 0.507, 22.105], [4.561, 1.802, 21.737], [9.722, 3.317, 16.433], [0.959, 7.471, 16.396], [1.294, 2.283, 16.368], [2.766, 7.126, 18.098], [4.502, 9.747, 13.996], [8.321, 10.037, 16.564], [9.849, 7.213, 18.391], [7.763, 0.64, 14.623], [0.903, 0.872, 14.74], [2.719, 0.708, 13.274], [1.633, 6.207, 14.687], [2.836, 8.171, 14.647], [2.289, 10.262, 10.766]]}, "notes_on_the_results": {"known_limit": "Where our DFT code holds a lanthanide's 4f shell in the core, it uses pslibrary's PAW files with an added f projector. That projector was set by agreement with VASP, so a repeat in VASP isn't wholly independent. "}, "run_times": ["melt and quench of 2 cells with the learned potential PET-MAD, 64 runs (154 atoms): 1,901 to 5,498 s each on 4 vCPUs (AMD EPYC, Intel Xeon).", "r²SCAN relaxation in our DFT code, 128 runs (154 atoms): 103 to 530 s each on 16 vCPUs (AMD EPYC, Intel Xeon).", "HSE06 single point in our DFT code, 4 runs (154 atoms): 610 to 1,066 s each on 16 vCPUs (AMD EPYC, Intel Xeon)."]}